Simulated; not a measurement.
{"formula": "VMnRuPt", "space_group": "Pmmm", "property": "magnetic ground state among collinear orders", "method": {"name": "r²SCAN", "program": "dft", "known_error": "On metals of V to Ni other than oxides and halides in our tests, it told rightly whether a magnet has a net moment or is an antiferromagnet in 82 of 96, made strong magnets' net moments 14% too large on average, and gave moments to 13 of 22 that have no magnetic order. Its competing phases and elements may have used any of our builds. Put on one zero, their energies agreed within 0.13 meV per atom in nine of ten, but about one magnetic run in fifty ended in another state."}, "notes": ["The moments are spins alone, and a site's is that within a sphere whose radius is about 0.4 of its atom's shortest bond.", "The values with spin–orbit coupling rest on a further run, with no atom moved and the spins started along c. All the others leave it out.", "Moments that are too large can reverse the polarisation's sign, as they do in iron.", "In our tests r²SCAN made most magnetic metals' net moments too large, a few by over half. A weak moment can be several times too large, and even a large one may not be real."], "caution": "Some of these results are doubtful; see the notes after them.", "structure": {"cell": {"a": 3.534, "b": 3.873, "c": 4.095}, "sites": [["V", "1a", 0, 0, 0], ["Mn", "1g", 0, 0.5, 0.5], ["Ru", "1f", 0.5, 0.5, 0], ["Pt", "1d", 0.5, 0, 0.5]], "relaxed_in": "r²SCAN", "starting_structure": "a calculated one from the Alexandria database"}, "values": {"magnetic_order": "ferrimagnetic", "kind_of_order_is_decided_in_this_method": true, "net_moment_μB_per_formula_unit": 3.0, "magnetisation_T": 0.62, "site_moments_μB": {"V": -1.31, "Mn": 3.64, "Ru": 0.62, "Pt": 0.09}, "spin_polarisation_at_fermi_level_percent": -15, "with_spin_orbit": {"sizes_of_spin_moments_μB": {"V": 1.29, "Mn": 3.62, "Ru": 0.59}, "net_spin_moment_μB_per_formula_unit": 2.94}, "without_it_on_the_same_k_points": {"sizes_of_spin_moments_μB": {"V": 1.31, "Mn": 3.64, "Ru": 0.62}, "net_spin_moment_μB_per_formula_unit": 3.0}, "list_of_orders": [{"order": "the ground state's order (spins opposed in all of the Mn–V pairs at 2.82 Å, none of the V–V pairs at 3.54 Å and none at 3.87 Å)", "energy_meV_per_magnetic_atom": 0}, {"order": "spins opposed in half of the Mn–V pairs at 2.82 Å, none of the V–V pairs at 3.54 Å and none at 3.87 Å", "energy_meV_per_magnetic_atom": 38}, {"order": "spins opposed in half of the Mn–V pairs at 2.82 Å, none of the V–V pairs at 3.54 Å and all at 3.87 Å (0.9 μB on V)", "energy_meV_per_magnetic_atom": 44}]}, "ground_state": {"method": "r²SCAN", "program": "dft", "energy_above_hull_meV_per_atom": 137}, "notes_on_the_results": {"notes": ["By their coarse meshes of k-points, the list's energies can be several meV off.", "The polarisation is averaged over about 0.1 eV, and is negative since it favours the minority spin.", "Spins are opposed in all of the Mn–V pairs at 2.82 Å and in none of the Mn–Mn pairs at 3.53 Å.", "This is the lowest state found from 11 collinear starts. The list's distances and energies, per V or Mn atom, are from rougher runs with fewer k-points, on the structure relaxed from parallel spins. Some spins of a parallel start turned over by themselves, so there is no relaxed parallel state to compare with. The list leaves out further states, from +59 up."]}}